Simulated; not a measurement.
{"formula": "KCrW2O8", "space_group": "P-3m1", "property": "effective masses", "method": {"name": "r²SCAN+U without spin–orbit coupling or phonons, as the bare bands' conductivity masses, averaged over each edge's carriers at 300 K", "program": "The DFT code and BoltzTraP2 26.3.1"}, "notes": ["A carrier's mass is the harmonic mean over directions.", "The distance to the next band is the least at one k-point, among the states within 0.1 eV of the edge.", "The masses are averaged over magnetic domains.", "Spin–orbit coupling on its heavy atoms can change the masses markedly.", "The moments are held in their order, which a real crystal may have lost at 300 K. Another order, even of nearly the same energy, can halve or double a heavy mass.", "Values are capped at 50 mₑ. A heavier mass is only rough, and the interpolation's noise can make it far too light.", "These masses can depend strongly on the U, and with the same U two codes differed by a quarter in one of our tests. Real carriers in such a crystal may hop as small polarons, which are left out.", "The remaining notes are on the crystal's structure and ground state.", "In our tests on oxides, the gap in r²SCAN with a U missed measured ones by 0.5 eV on average, and was about as often too wide as too narrow.", "r²SCAN+U can choose the wrong magnetic order, or give one to a crystal that really has none."], "caution": "Some of these results are doubtful; see the notes after them.", "values": {"electron_mass_mₑ": 3.2, "electron_masses_by_direction_mₑ": {"in the ab plane": 2.1, "along c": "over 50"}, "electron_density_of_states_mass_mₑ": 4.7, "effective_density_of_conduction_states_at_300_K_per_cm3": 2.5e+20, "distance_to_the_next_conduction_band_of_its_spin_eV": 0.01, "hole_mass_mₑ": 5.0, "hole_masses_by_direction_mₑ": {"in the ab plane": 3.4, "along c": "over 50"}, "hole_density_of_states_mass_mₑ": 10, "effective_density_of_valence_states_at_300_K_per_cm3": 8.1e+20, "distance_to_the_next_valence_band_of_its_spin_eV": 0.05}, "structure": {"cell": {"a": 5.673, "c": 7.009}, "sites": [["K", "1a", 0, 0, 0], ["Cr", "1b", 0, 0, 0.5], ["W", "2d", "1/3", "2/3", 0.2549], ["O", "2d", "1/3", "2/3", 1.0064], ["O", "6i", 0.1605, 0.8395, 0.3342]], "relaxed_in": "r²SCAN+U (U = 1 eV on Cr and 3 eV on W)", "starting_structure": "a calculated one from the Open Quantum Materials Database"}, "ground_state": {"method": "r²SCAN+U", "program": "dft", "energy_above_hull_meV_per_atom": 35, "magnetic_order": "antiferromagnetic"}, "notes_on_the_results": {"notes": ["Electrons: 2.14 mₑ in the ab plane and 110 along c, with a harmonic mean of 3.18. Their density-of-states mass, with all bands and valleys, is 4.67 mₑ. At the edge's own wavevector, the next band of its spin lies 0.05 eV higher. Among the states within 0.1 eV of the edge, that vertical distance falls to about 0.01 eV.", "Holes: 3.35 mₑ in the ab plane and over 770 along c, with a harmonic mean of 5.02. Their density-of-states mass, with all bands and valleys, is 10.2 mₑ. At the edge's own wavevector, the next band of its spin lies 0.14 eV lower. Among the states within 0.1 eV of the edge, that vertical distance falls to about 0.05 eV.", "The magnetic cell is twice as large as the crystal's primitive cell. That folds the bands, so the next band can be the same one, brought from another wavevector."], "on_the_method": {"known_error": "We have no test on magnets or on bands as narrow as its electrons' and holes', whose masses depend strongly on the functional and the U, and whose real carriers often hop as small polarons."}}, "run_times": {"this_property": ["r²SCAN+U single point with band energies, 5 runs (24 atoms, 144 k-points, spin-polarised): from 25 s (bands at 40 k-points) to 2.6 min (bands at 286 k-points) on 16 vCPUs, summing to 9.3 min.", "BoltzTraP2, band interpolation and Boltzmann transport (24 atoms, 12 bands, 547 irreducible k-points): 11 s on 4 vCPUs (AMD EPYC).", "Together these used 2.5 vCPU-hours."]}}